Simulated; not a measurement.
{"formula": "LiGdUF8", "space_group": "I-4", "property": "refractive index and optical absorption", "method": {"name": "r²SCAN+U by independent particles, moved to HSE06's gap, without excitons, local fields, phonons or spin–orbit coupling", "program": "dft", "known_error": "We have no test on magnets, and in our tests on 54 other crystals with direct gaps over 1.2 eV, it missed the refractive index measured below the gap by 3% on average."}, "notes": ["Spin–orbit coupling, which is left out, splits a partly filled f shell, and may change the gap and this spectrum markedly.", "The onsets share the error of HSE06's gap. We have no test on such magnets, and in our tests on four magnetic dioxides of actinides HSE06 missed the measured gap by 0.3 eV on average.", "Coordinates of k are in the reciprocal axes of the conventional cell.", "The remaining notes are on the crystal's structure and ground state.", "The ground state's moments on uranium are the spins alone, without the orbital moments that spin–orbit coupling brings. The real moments on uranium, and their order, may be quite different, or they may vanish.", "In our tests on UO₂, CeO₂ and CeF₃, the gap in r²SCAN+U was about 1 to 3 eV too narrow (against the measured gaps in Chen and Kaltsoyannis, J. Phys. Chem. C 126, 11426, 2022; Lukens et al., Chemical Science, 2023; and Itoh et al., Journal of Luminescence, 2009).", "With spin–orbit coupling a gap in r²SCAN+U is usually too narrow, so it needn't be nearer the real one than the gap without.", "r²SCAN+U can choose the wrong magnetic order, or give one to a crystal that really has none."], "caution": "Some of these results are doubtful; see the notes after them.", "structure": {"cell": {"a": 5.327, "c": 10.954}, "sites": [["Li", "2a", 0, 0, 0], ["Gd", "2c", 0, 0.5, 0.25], ["U", "2b", 0, 0, 0.5], ["F", "8g", 0.1598, 0.2803, 0.0756], ["F", "8g", 0.173, 0.8006, 0.6637]], "relaxed_in": "r²SCAN+U (U = 1 eV on uranium)", "starting_structure": "a calculated one, made by putting other elements into a structure from the Materials Project or the Crystallography Open Database and relaxing it with the learned potential PET-OMat"}, "values": {"refractive_index_at_long_wavelengths": 1.54, "electronic_permittivity": 2.38, "refractive_index_at_589_nm": 1.55, "refractive_index_at_589_nm_by_polarisation": {"across c": 1.54, "along c": 1.58}, "birefringence_at_long_wavelengths": 0.033, "birefringence_at_589_nm": 0.035, "abbe_number": 71, "onset_of_direct_absorption_at_1_per_μm_eV": 4.85, "onset_above_band_gap_eV": 1.39, "onset_of_direct_absorption_at_10_per_μm_eV": 7.1, "direct_absorption_at_589_nm_per_μm": 0, "efficiency_of_an_ideal_solar_cell_0.5_μm_thick_by_direct_absorption_percent": 0.1}, "ground_state": {"method": "r²SCAN+U", "program": "dft", "energy_above_hull_meV_per_atom": 59, "magnetic_order": "ferrimagnetic", "kind_of_order_is_decided_in_this_method": false}, "notes_on_the_results": {"notes": ["Every transition is moved up by 1.61 eV, which makes the least direct gap 3.47 eV, as in HSE06. That is also its band gap, to within 0.02 eV.", "The transition across r²SCAN+U's least direct gap, at the zone-boundary point k = (0.5, 0, 0.5), is forbidden or nearly so: its Kane energy 2|p|²/m is under 0.01 eV. No transition at that point up to 3.0 eV higher has a mean Kane energy of 1 eV.", "Direct absorption that is under 1 per μm, but can still matter in a thick piece, begins at the least direct gap of 3.47 eV.", "Some polarisation reaches 1 per μm at 3.98 eV, but from 4.00 to 4.62 eV none does, and only at 5.19 eV do they all. By axis, it is first reached at 5.00 eV across c and 4.84 eV along c. In between, the strongest absorption falls back to 0.00 per μm, at 4.26 eV.", "Up to 10 eV, the mean ε₂, smoothed by 0.1 eV, has peaks of 0.90 at 7.2 eV and 1.1 at 8.6 eV.", "In a magnet one shift for all transitions is crude, and those within an ion's own shell, which colour many such crystals, are missing. Its magnetic order, with its orbitals, has less symmetry than the given structure, and so adds to any difference between polarisations. Domains, or warmth, would average that part out. With uranium, spin–orbit coupling could lower the edge by anything from almost nothing to about 1.2 eV, and no value from this spectrum is corrected for that. If p, d or f levels of uranium form a band edge, spin–orbit coupling mixes them, which can brighten a weak or forbidden transition, though not one that parity forbids, and can shrink the spread between polarisations. r²SCAN+U misplaces the f levels of Gd and uranium, so the transitions from or to them are unreliable.", "A weaker band lies below the main absorption, and the onset at 1 per μm may be either's.", "The remaining notes are on the crystal's structure and ground state.", "The magnetic order is undecided, since the lowest states are too close to rank with confidence.", "A distortion to a lower symmetry strains the crystal by up to 0.6% and shifts atoms by up to 0.03 Å, which is averaged out in the structure that is given."]}, "run_times": {"this_property": ["HSE06 single point with band energies, 2 runs (11 atoms, 48 k-points, bands at 5 k-points, spin-polarised): 4.0 to 5.7 min each on 16 vCPUs (Intel Xeon).", "PBEsol+U single point, 2 runs (11 atoms, 3×3×3 k-mesh, spin-polarised): 15 to 96 s each on 4 vCPUs (Intel Xeon 6975P-C).", "PBEsol+U search for the lowest filling of the orbitals (11 atoms, 3×3×3 k-mesh, spin-polarised, light settings): 64 s on 4 vCPUs (AMD EPYC 9R45).", "r²SCAN+U single point with independent-particle optics, 2 runs (11 atoms, 294 k-points, spin-polarised): 7.7 min (1 k-point for the optics, 41 empty bands) and 8.2 min (58 empty bands, k·p interpolation between the k-points) on 16 vCPUs.", "Together these used 7.0 vCPU-hours."]}}